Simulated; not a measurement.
{"material": "amorphous Ga₉Ge₇Te₈₄", "nominal_atomic_percent": {"Ga": 9.0, "Ge": 7.0, "Te": 84.0}, "how_its_cells_were_made": "A learned potential (a NEP) cooled 6 melts of about 100 atoms (starting temperature 1200 K) at 0.7 K/ps, under 0.3 GPa, and another, PET-MAD, annealed them. VASP, in r²SCAN+rVV10 without spin, then relaxed each glass's atoms and volume at 0 K. The melts were cooled under a load, which was chosen to bring six trial glasses near their measured densities. So fast a quench leaves more disorder than a real glass has, and the composition may really crystallise or unmix.", "cell": "Number 5 of 6. One cell's values scatter about the glass's.", "atoms_in_the_cell": {"Ga": 10, "Ge": 7, "Te": 86}, "structure": {"method": "A learned potential's quench, last relaxed in r²SCAN+rVV10 by our DFT code.", "cubic_cell_side_angstrom": 15.298, "positions_angstrom": {"Ga": [[11.43, 5.29, 1.23], [13.36, 4.41, 7.37], [11.06, 7.07, 4.8], [12.79, 2.02, 0.88], [1.48, 13.49, 14.23], [0.79, 14.82, 7.42], [15.28, 4.32, 10.72], [7.85, 14.02, 2.26], [6.86, 4.75, 4.67], [12.49, 0.65, 6.51]], "Ge": [[12.26, 9.05, 1.93], [3.01, 11.33, 6.59], [13.4, 11.65, 10.53], [13.0, 10.1, 5.65], [4.45, 1.16, 12.52], [7.61, 0.15, 5.91], [5.24, 14.89, 6.59]], "Te": [[1.78, 14.73, 4.96], [9.95, 10.2, 8.79], [3.56, 6.51, 5.64], [4.75, 9.75, 7.71], [1.23, 5.17, 5.1], [5.78, 11.06, 1.64], [7.86, 13.96, 9.6], [14.3, 14.37, 14.15], [7.02, 0.89, 3.49], [10.35, 4.05, 14.44], [4.15, 6.67, 14.47], [5.81, 3.5, 6.75], [9.51, 6.35, 2.74], [10.14, 6.39, 8.88], [1.7, 1.02, 9.44], [7.33, 6.64, 8.17], [1.24, 10.13, 5.19], [8.37, 2.04, 7.57], [9.83, 9.93, 2.51], [9.67, 8.36, 14.26], [3.79, 1.67, 5.78], [3.31, 8.93, 3.61], [0.61, 6.63, 11.77], [7.13, 3.6, 11.01], [9.35, 6.79, 11.89], [2.08, 12.7, 8.61], [10.91, 0.55, 4.44], [2.0, 6.09, 0.75], [7.81, 11.76, 7.79], [0.94, 2.12, 2.12], [9.57, 13.72, 5.73], [13.65, 11.14, 1.31], [10.81, 0.83, 8.54], [2.48, 10.15, 1.23], [12.51, 7.34, 15.22], [13.89, 3.61, 14.35], [10.34, 1.24, 0.29], [3.22, 0.8, 1.12], [10.24, 9.57, 5.44], [15.23, 2.19, 12.35], [4.96, 2.15, 10.14], [14.59, 13.84, 11.24], [11.32, 12.58, 9.18], [4.85, 13.74, 8.94], [10.62, 12.87, 12.57], [4.18, 13.13, 4.87], [7.69, 5.09, 14.67], [1.36, 11.13, 13.07], [3.55, 5.13, 12.18], [14.38, 2.36, 6.14], [13.06, 1.36, 10.57], [12.94, 3.88, 2.75], [7.19, 9.67, 13.71], [7.28, 11.96, 3.85], [13.42, 12.17, 3.92], [0.42, 8.36, 0.54], [14.93, 6.5, 7.0], [13.49, 7.93, 4.0], [14.38, 0.1, 1.77], [1.48, 3.64, 8.7], [2.43, 13.45, 1.36], [14.98, 10.17, 9.09], [13.74, 13.68, 7.01], [2.87, 8.34, 9.2], [3.04, 2.92, 13.84], [10.86, 4.99, 6.44], [4.12, 5.98, 8.35], [3.97, 10.47, 13.65], [12.17, 10.4, 12.45], [5.79, 7.53, 2.09], [10.51, 13.94, 1.78], [6.95, 8.48, 11.19], [6.81, 0.89, 13.86], [6.41, 13.41, 0.13], [4.99, 4.94, 2.77], [7.66, 12.2, 11.82], [3.18, 14.24, 12.33], [6.22, 3.27, 0.71], [13.22, 7.54, 11.68], [12.87, 8.31, 9.0], [12.72, 4.16, 9.98], [5.07, 10.92, 11.09], [7.1, 7.28, 5.44], [8.57, 1.37, 11.72], [10.16, 11.81, 15.23], [8.96, 3.71, 3.51]]}}, "density": {"method": "The volume that VASP's r²SCAN+rVV10 gave after the learned potential's quench.", "known_error": "It was about 4% under the measured density in 32 chalcogenide glasses and films.", "g_per_cm3": 5.65}, "thermal_conductivity": {"method": "Calculated by the harmonic theory of Allen and Feldman, in r²SCAN+rVV10 without spin, by our plane-wave PAW DFT code. That relaxed the cell's atoms again at its volume, to 0.003 eV/Å, and found its force constants by perturbation theory, at 420 eV and Γ. They were interpolated to 4×4×4 wavevectors. The long-ranged forces of the Born charges are left out in this cell, where the filled and empty levels at that k-point, which may be a defect's, lie within 0.5 eV, and the levels there are smeared by 0.05 eV. A mode's diffusivity sums its couplings to the others by the heat flux, and we gave that sum's delta function a Gaussian's standard deviation of 0.26 meV, which is four spacings of the lower half of the modes. The modes have Bose–Einstein statistics, and the structure is frozen at every temperature. Anharmonicity, the long free paths of sound waves, any electrons' heat and a film's interfaces are left out.", "known_error": "It usually reads low, and it failed its check on changes. For about 35 chalcogenide glasses and films at room temperature, it gave a median of about 0.75 of the measured value, and 0.6 to 1.15 for eight in ten. Most bulk selenides read about 0.7, as did Ge₂Sb₂Te₅, the best-measured film, while one laboratory's films and two Te-rich glasses mostly read high. It followed the changes among bulk Ge–Ga–Se glasses, but among like tellurides it did worse than assuming none. Other temperatures are unchecked, and many such glasses soften or crystallise below 600 K.", "cautions": ["Some of these results are doubtful; see the notes after them."], "at_300_k_w_per_m_k": 0.14, "along_x_y_and_z_at_300_k_w_per_m_k": [0.134, 0.148, 0.14], "by_temperature_w_per_m_k": {"100 K": 0.133, "150 K": 0.137, "200 K": 0.139, "250 K": 0.14, "300 K": 0.14, "400 K": 0.141, "500 K": 0.141, "600 K": 0.141}, "notes_on_the_results": {"cautions": ["In this cell, some interpolated modes away from Γ are imaginary, and are left out."]}}, "run_times": ["r²SCAN+rVV10 relaxation, perturbation theory and Allen–Feldman sums in our DFT code (103 atoms): 6,199 s on 16 vCPUs (AMD EPYC)."]}